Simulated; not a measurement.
{"formula": "Nb(HPO3)2", "space_group": "P-1", "property": "one free layer's structure and bands, and the energy to peel it off the crystal", "method": {"name": "r²SCAN+rVV10, with HSE06 for the gap that is marked so", "program": "dft", "known_error": "Layers with moments or a Hubbard U are all but untested against measurement, and in our tests of r²SCAN+rVV10 on others its exfoliation energies lay within the wide scatter of measurements for three crystals and 35% under the one measurement for a fourth, the gaps of 11 monolayers were on average a fifth narrower than tunnelling spectra give on a substrate (which itself narrows them), and the ionisation energies of three dichalcogenides were within 0.15 eV of the usual values on a substrate, so that with the narrow gaps their affinities came out 0.4 to 0.6 eV too large, while wide-gap BN's ionisation energy was 1.5 eV too small. Those tests were all without HSE06."}, "notes": ["Energies are for each Å² that the layer has in the crystal.", "The gap is called direct or indirect in the zone of the layer's magnetic cell.", "Here k is in the reciprocal vectors of the layer's cell.", "The layer's values leave out spin–orbit coupling.", "The free layer keeps the order of spins that it has within the crystal, and no other was tried.", "The shortest contact between the crystal's layers is H–O.", "The layer was relaxed with about 14 Å of vacuum between its images, keeping its symmetry, and wasn't tested for distortions or unstable vibrations. Its cell is converged to about 0.3% by its stress, with any steps made between relaxations in fixed cells.", "The space group and the ground state are the bulk crystal's, as are the sizes of the errors in the later notes, though their warnings about the method hold for the layer too.", "The remaining notes are on the crystal's structure and ground state.", "Without a U, the gap in r²SCAN+rVV10 of a compound with moments on an open d shell can be several times too narrow.", "r²SCAN+rVV10 can choose the wrong magnetic order, or give one to a crystal that really has none."], "caution": "Some of these results are doubtful; see the notes after them.", "structure": {"free_layer": {"layer_group_in_its_standard_setting": "p-1", "cell": {"a": 5.136, "b": 8.98, "gamma": 91.04}, "columns": ["element", "x", "y", "height_Å", "moment_within_its_sphere_μB"], "atoms": [["Nb", 0.0, 0.0, 0.0, 0.48], ["Nb", 0.5, 0.5, 0.0, -0.48], ["H", 0.0069, 0.3306, -3.024, 0.0], ["H", 0.5069, 0.8306, -3.024, 0.0], ["H", 0.4931, 0.1694, 3.024, 0.0], ["H", 0.9931, 0.6694, 3.024, 0.0], ["P", 0.4924, 0.8347, -1.63, 0.0], ["P", 0.9924, 0.3347, -1.63, 0.0], ["P", 0.0076, 0.6653, 1.63, 0.0], ["P", 0.5076, 0.1653, 1.63, 0.0], ["O", 0.3051, 0.9583, -1.283, 0.01], ["O", 0.8051, 0.4583, -1.283, -0.01], ["O", 0.4034, 0.6822, -1.153, -0.01], ["O", 0.9034, 0.1822, -1.153, 0.01], ["O", 0.27, 0.3739, -1.148, 0.01], ["O", 0.77, 0.8739, -1.148, -0.01], ["O", 0.2301, 0.1261, 1.148, -0.01], ["O", 0.73, 0.6261, 1.148, 0.01], ["O", 0.0966, 0.8178, 1.153, 0.01], ["O", 0.5966, 0.3179, 1.153, -0.01], ["O", 0.1949, 0.5417, 1.283, -0.01], ["O", 0.6949, 0.0417, 1.283, 0.01]], "relaxed_in": "r²SCAN+rVV10"}, "bulk_crystal": {"cell": {"a": 5.22, "b": 5.242, "c": 5.506, "alpha": 90.08, "beta": 90.74, "gamma": 118.77}, "sites": [["Nb", "1a", 0, 0, 0], ["H", "2i", 0.3041, 0.6497, 0.4553], ["P", "2i", 0.3385, 0.6642, 0.707], ["O", "2i", 0.1241, 0.7631, 0.8042], ["O", "2i", 0.2618, 0.3632, 0.7972], ["O", "2i", 0.3467, 0.1067, 0.2389]], "relaxed_in": "r²SCAN+rVV10", "starting_structure": "a calculated one from the Alexandria database"}}, "values": {"exfoliation_energy_meV_per_Å2": 16.9, "exfoliation_energy_meV_per_atom": 37, "layer_band_gap_eV": 0.63, "layer_gap_is_direct": null, "layer_least_direct_gap_eV": 0.65, "layer_least_direct_gap_at": "k = (0, 0.5)", "layer_band_gap_hse06_eV": 2.02, "layer_ionisation_energy_eV": 3.6, "layer_electron_affinity_eV": 2.97, "layer_magnetic_order": "antiferromagnetic", "layer_thickness_between_outermost_nuclei_Å": 6.05, "layer_strain_when_freed_percent": {"least": -2.3, "greatest": -1.6}, "layer_spacing_in_the_crystal_Å": 5.51, "shortest_contact_between_layers_Å": 2.59}, "ground_state": {"method": "r²SCAN+rVV10", "program": "dft", "energy_above_hull_meV_per_atom": 37, "magnetic_order": "antiferromagnetic", "kind_of_order_is_decided_in_this_method": false}, "notes_on_the_results": {"notes": ["The layer's gap comes out indirect, with its valence top at k = (0, 0.5) and its conduction bottom at Γ, but by under 0.1 eV, too little for the method to settle.", "In HSE06, by the DFT code, at the same positions and without spin–orbit coupling, the layer's gap is 2.02 eV. The crystal's gap in HSE06 is 1.96 eV.", "The cell given is the layer's magnetic one, with 2 times the area of its chemical cell.", "The remaining notes are on the crystal's structure and ground state.", "The crystal's relaxation began in space group P-3m1 with 11 atoms in the primitive cell, and didn't keep that symmetry.", "The magnetic order is undecided, since the states that were compared may fill their orbitals differently.", "Against the structure on which the magnetic orders were first compared, the lowest one's relaxation strains the crystal by up to 5.4% and shifts atoms by up to 0.45 Å."]}, "run_times": {"this_property": ["r²SCAN+rVV10 single point, 8 runs (22 atoms, spin-polarised): from 9 s to 59 s (both of those: 168 k-points) on 16 vCPUs, summing to 4.1 min.", "r²SCAN+rVV10 relaxation in a fixed cell, 7 runs (22 atoms, spin-polarised): from 16 s (24 k-points, cell with vacuum, 7 steps) to 85 s (24 k-points, cell with vacuum, 6 steps) on 16 vCPUs, summing to 3.9 min.", "r²SCAN+rVV10 single point with band energies, 2 runs (22 atoms, 24 k-points, spin-polarised, cell with vacuum): 18 s (bands at 23 k-points) and 82 s (bands at 68 k-points) on 16 vCPUs.", "HSE06 single point with band energies (22 atoms, 6 k-points, bands at 4 k-points, spin-polarised, cell with vacuum): 18 s on 32 vCPUs (AMD EPYC).", "HSE06 single point with band energies (22 atoms, 36 k-points, bands at 4 k-points, spin-polarised): 70 s on 16 vCPUs (Intel Xeon).", "Together these used 3.0 vCPU-hours."]}}